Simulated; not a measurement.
{"material": "amorphous SiO₂/largely crystalline HfO₂ with an oxide layer of U", "family": "dipole layers between amorphous silica and largely crystalline hafnia", "design": {"dopant": "U", "codopant": null, "share": 50}, "added_cations_1e14_per_cm2": {"U": 7.26}, "method": "Learned potentials made this structure. NEP89 quenched the two films, and PET-MAD relaxed them, and then, with every mass set to 25 u, melted the middle of the stack at 5000 K, held it at 3200 K for 4.5 ps, cooled it to 1400 K in 9 ps and then to 100 K, and relaxed it. r²SCAN at 500 eV (PAW, Γ point, dipole correction) then relaxed it for up to 12 steps, towards 0.12 eV/Å. Atoms tagged 0 stayed where the potentials put them, and those tagged 2 moved as one body. The undoped stacks' and crystalline oxides' values were calculated beforehand in the DFT code, with the same PAW files. A threshold shift is the vacuum step of a blank, which is the same stack with a layer of HfO₂, less this stack's.", "check_against_measurements": "This method missed its check: for six elements, differences between mean shifts were 0.32 V off, where 0.25 was allowed and predicting no change gives 0.44. That supports a large change's direction, and not its size. The other quantities are unchecked. No measured shift was compared for U.", "limits": "There is no silicon channel, gate metal or fixed charge, and the layer was put at the interface by hand. The potentials have no explicit long-range electrostatics. PET-MAD's energies favour large dipoles more than r²SCAN's do, so it probably exaggerates differences between layers. The slab's free faces can set its gap. The melt's height is fixed by an assumed volume for each oxide, which the added thickness mostly repeats.", "note": "This is one small glass. Its step scatters from glass to glass by 0.6 to 1.2 V, depending on the layer, so only the mean of many is a prediction. A state's shares are as the DFT code divides it among the atoms, and another division would give other shares.", "zero_of_the_shifts": "The blank only adds HfO₂ to HfO₂, which should shift nothing, yet its vacuum step lies 0.26 ± 0.05 V from that of the stack with no layer, for an unknown cause. So the zero of these shifts is unsure by about that much, and those from the blank were mostly more negative than the measured ones.", "threshold_shift_of_all_cells_V": {"mean": -0.264, "standard_error": 0.067, "cells": 119, "mean_from_the_stack_with_no_layer": -0.005}, "r2SCAN": {"vacuum_step_hafnia_less_silica_eV": -1.234, "slab_gap_eV": 1.774, "highest_filled_state_shares": {"O": 0.79, "Si": 0.01, "Hf": 0.01, "U": 0.19}, "lowest_empty_state_shares": {"O": 0.08, "Si": 0.0, "Hf": 0.0, "U": 0.92}, "threshold_shift_V": -0.118, "largest_force_left_eV_per_angstrom": 0.433, "dopants": {"U": {"effective_coordination_number": 3.84, "oxygen_bond_angstrom": 1.961, "share_of_its_oxygens_on_Si": 0.19, "share_of_its_oxygens_on_Hf": 0.42}}, "Si_O_Si_bridges": 44, "oxygens_on_one_Si": 8, "O_O_bonds": 0}, "structure_from_the_learned_potentials": {"cell_angstrom": [10.5, 10.5, 30.0], "elements": "O O O O Si O O Si O Si O Si O O O O O Si Si O O Si Si Si O Si O O O Si O O O Si Si O O O Si O Si O O Si O Si O O Si O O O O O Si O O O O O O Si O Si Si O O O Si O O Si O O Hf O O O O O Hf O Hf Hf O O O Hf Hf O Hf Hf O O Hf Hf O O O O O O O O O Hf O O Hf Hf O O O O O O O Hf O O O Hf Hf Hf O Hf Hf O O O Hf O O O Hf O O O Hf O Hf O Hf O O U O U O O O O O O U O O U O U O O O O O O O O O U U O U O O O", "tags": "11101010110011101010101001111111010100000111000000000001100111001111000111221212221211212222211111112212122121221211212111211122221221122111212211111111111111111111111111111111", "positions_angstrom": [[1.091, 5.903, 13.58], [7.811, 8.326, 9.485], [1.828, 2.492, 11.986], [5.884, 2.443, 5.351], [0.631, 1.64, 11.316], [0.564, 1.267, 5.266], [4.416, 0.934, 12.056], [8.22, 1.629, 8.151], [8.742, 5.97, 9.221], [2.98, 5.972, 9.979], [4.979, 0.571, 7.117], [3.121, 4.092, 7.534], [4.403, 10.379, 14.628], [0.427, 9.062, 9.624], [1.087, 7.908, 11.892], [8.508, 2.124, 5.112], [9.207, 9.054, 11.621], [9.2, 8.319, 5.728], [1.597, 8.318, 8.824], [8.0, 7.351, 5.122], [5.6, 0.961, 9.673], [5.835, 0.018, 8.37], [7.836, 8.342, 11.105], [1.862, 1.843, 8.628], [3.276, 1.653, 5.482], [4.309, 8.024, 8.819], [8.33, 1.983, 9.699], [3.3, 4.764, 8.988], [10.264, 5.639, 11.332], [1.055, 6.288, 12.044], [8.084, 4.152, 11.142], [1.719, 6.78, 9.342], [7.012, 6.582, 7.4], [8.724, 5.599, 10.819], [3.934, 6.487, 6.021], [3.046, 9.001, 9.109], [9.583, 1.3, 7.348], [5.411, 6.386, 5.327], [4.66, 1.943, 6.301], [0.157, 7.94, 5.079], [6.974, 6.236, 5.798], [0.839, 0.078, 11.723], [3.158, 1.625, 9.572], [8.271, 2.528, 11.229], [1.915, 0.639, 7.537], [9.534, 1.0, 5.745], [1.792, 3.168, 7.666], [2.84, 7.321, 5.162], [8.152, 7.243, 8.36], [7.395, 0.229, 7.963], [2.162, 9.77, 5.276], [4.149, 7.168, 7.463], [7.429, 4.682, 5.48], [3.195, 5.057, 6.246], [1.643, 8.293, 5.659], [7.063, 5.194, 15.503], [4.306, 6.93, 10.027], [9.048, 9.944, 5.477], [7.467, 2.858, 7.393], [7.863, 6.775, 11.573], [2.443, 5.574, 11.46], [4.434, 1.612, 10.574], [4.41, 3.12, 7.39], [1.981, 0.748, 5.891], [0.908, 6.2, 15.152], [0.645, 1.815, 9.687], [5.564, 8.975, 8.642], [4.461, 3.208, 11.126], [7.337, 3.072, 5.785], [9.196, 7.953, 7.331], [1.437, 8.235, 7.256], [0.268, 9.154, 11.25], [7.735, 0.872, 17.701], [7.322, 0.659, 20.532], [2.3, 0.586, 24.493], [0.547, 6.984, 24.917], [4.678, 5.319, 16.514], [2.303, 9.832, 22.909], [6.343, 9.75, 16.273], [5.801, 9.84, 22.905], [9.299, 0.587, 24.491], [5.8, 7.313, 23.106], [7.815, 2.299, 19.314], [5.8, 0.59, 24.489], [5.83, 3.039, 19.528], [0.547, 5.917, 20.522], [5.8, 2.063, 23.099], [7.379, 7.331, 19.351], [7.551, 8.426, 23.389], [7.551, 4.544, 24.862], [5.8, 5.839, 24.494], [0.552, 3.172, 23.391], [4.051, 4.543, 24.866], [8.604, 8.918, 18.914], [5.782, 9.937, 20.816], [9.456, 4.736, 20.785], [4.109, 8.509, 16.764], [7.526, 8.615, 21.237], [3.876, 5.918, 20.962], [9.865, 6.081, 15.599], [0.55, 4.542, 24.862], [9.301, 7.308, 23.096], [7.212, 3.466, 17.506], [7.553, 6.986, 24.916], [9.275, 3.393, 15.783], [7.551, 3.176, 23.388], [2.3, 7.305, 23.103], [4.538, 6.952, 14.326], [4.049, 8.424, 23.393], [9.155, 9.923, 20.583], [7.55, 9.794, 24.864], [0.549, 9.792, 24.86], [2.792, 6.468, 18.147], [2.3, 2.055, 23.101], [2.68, 8.792, 19.206], [4.058, 3.379, 21.3], [4.048, 6.985, 24.921], [5.835, 4.658, 20.769], [9.301, 2.058, 23.101], [2.12, 1.096, 19.542], [7.714, 5.901, 20.761], [2.408, 9.963, 20.776], [4.05, 3.176, 23.391], [3.983, 2.216, 19.537], [2.936, 2.529, 14.574], [2.129, 4.786, 20.872], [2.3, 5.836, 24.494], [5.8, 4.591, 22.907], [4.049, 1.735, 24.917], [4.051, 9.794, 24.866], [4.086, 7.287, 19.548], [7.549, 1.737, 24.914], [9.298, 9.836, 22.906], [4.188, 0.683, 20.917], [2.922, 4.57, 17.298], [9.301, 4.585, 22.905], [0.55, 1.733, 24.92], [0.461, 9.666, 17.99], [2.154, 8.523, 17.222], [6.502, 8.66, 14.044], [9.3, 5.838, 24.488], [7.648, 3.393, 21.211], [0.551, 8.422, 23.388], [2.302, 4.584, 22.91], [4.824, 0.59, 18.358], [6.526, 0.033, 13.31], [6.01, 1.821, 15.255], [3.571, 3.049, 12.954], [5.71, 6.002, 19.217], [1.273, 2.889, 17.445], [0.518, 9.242, 21.138], [9.277, 3.688, 19.066], [2.457, 0.041, 16.737], [6.653, 9.305, 11.591], [5.809, 3.662, 15.912], [1.471, 7.626, 15.627], [10.027, 0.89, 16.326], [8.984, 4.734, 16.912], [2.781, 3.885, 19.21], [5.709, 7.292, 15.61], [6.837, 7.421, 17.087], [5.713, 8.569, 19.339], [4.018, 8.625, 21.298], [8.072, 0.233, 14.343], [4.183, 2.839, 17.176], [1.698, 4.996, 15.871], [9.195, 8.593, 15.834], [9.727, 2.196, 11.861], [0.572, 3.462, 21.33], [4.566, 0.242, 16.455], [0.777, 1.109, 17.838], [9.64, 1.077, 19.559], [8.446, 9.937, 16.705], [5.047, 4.015, 13.885], [7.151, 1.769, 12.128], [8.738, 6.12, 18.199]]}, "structure_after_r2SCAN": {"cell_angstrom": [10.5, 10.5, 30.0], "elements": "O O O O Si O O Si O Si O Si O O O O O Si Si O O Si Si Si O Si O O O Si O O O Si Si O O O Si O Si O O Si O Si O O Si O O O O O Si O O O O O O Si O Si Si O O O Si O O Si O O Hf O O O O O Hf O Hf Hf O O O Hf Hf O Hf Hf O O Hf Hf O O O O O O O O O Hf O O Hf Hf O O O O O O O Hf O O O Hf Hf Hf O Hf Hf O O O Hf O O O Hf O O O Hf O Hf O Hf O O U O U O O O O O O U O O U O U O O O O O O O O O U U O U O O O", "tags": "11101010110011101010101001111111010100000111000000000001100111001111000111221212221211212222211111112212122121221211212111211122221221122111212211111111111111111111111111111111", "positions_angstrom": [[1.092, 5.971, 13.636], [7.851, 8.364, 9.462], [1.836, 2.588, 12.035], [5.884, 2.443, 5.351], [0.646, 1.69, 11.343], [0.564, 1.267, 5.266], [4.42, 1.11, 12.011], [8.22, 1.629, 8.151], [8.759, 5.992, 9.232], [2.967, 5.992, 9.976], [4.979, 0.571, 7.117], [3.121, 4.092, 7.534], [3.827, 10.758, 14.466], [0.482, 9.135, 9.634], [1.202, 7.962, 11.901], [8.508, 2.124, 5.112], [9.304, 9.037, 11.628], [9.2, 8.319, 5.728], [1.612, 8.349, 8.819], [8.0, 7.351, 5.122], [5.609, 0.996, 9.645], [5.835, 0.018, 8.37], [7.896, 8.443, 11.079], [1.862, 1.843, 8.628], [3.276, 1.653, 5.482], [4.321, 8.021, 8.814], [8.359, 2.024, 9.693], [3.257, 4.786, 8.98], [10.271, 5.748, 11.366], [1.074, 6.35, 12.082], [8.126, 4.219, 11.152], [1.707, 6.82, 9.384], [7.012, 6.582, 7.4], [8.729, 5.682, 10.838], [3.934, 6.487, 6.021], [3.068, 9.009, 9.096], [9.583, 1.3, 7.348], [5.411, 6.386, 5.327], [4.66, 1.943, 6.301], [0.157, 7.94, 5.079], [6.974, 6.236, 5.798], [0.892, 0.139, 11.754], [3.153, 1.619, 9.558], [8.294, 2.598, 11.212], [1.915, 0.639, 7.537], [9.534, 1.0, 5.745], [1.792, 3.168, 7.666], [2.84, 7.321, 5.162], [8.152, 7.243, 8.36], [7.395, 0.229, 7.963], [2.162, 9.77, 5.276], [4.149, 7.168, 7.463], [7.429, 4.682, 5.48], [3.195, 5.057, 6.246], [1.643, 8.293, 5.659], [6.556, 5.512, 15.435], [4.299, 6.933, 10.032], [9.048, 9.944, 5.477], [7.467, 2.858, 7.393], [7.846, 6.867, 11.55], [2.449, 5.559, 11.485], [4.457, 1.714, 10.489], [4.41, 3.12, 7.39], [1.981, 0.748, 5.891], [0.329, 6.435, 15.01], [0.67, 1.861, 9.719], [5.574, 8.976, 8.66], [4.506, 3.312, 10.923], [7.337, 3.072, 5.785], [9.196, 7.953, 7.331], [1.437, 8.235, 7.256], [0.35, 9.199, 11.263], [7.162, 1.014, 17.572], [6.977, 0.851, 20.346], [1.949, 0.782, 24.281], [0.196, 7.181, 24.705], [4.142, 5.506, 16.274], [1.952, 10.029, 22.697], [5.894, 9.97, 15.929], [5.45, 10.036, 22.693], [8.948, 0.784, 24.279], [5.449, 7.509, 22.894], [7.453, 2.494, 19.08], [5.449, 0.786, 24.277], [5.473, 3.226, 19.312], [0.176, 6.085, 20.25], [5.449, 2.259, 22.887], [7.003, 7.488, 19.114], [7.2, 8.623, 23.177], [7.2, 4.741, 24.65], [5.448, 6.036, 24.282], [0.2, 3.369, 23.179], [3.7, 4.74, 24.654], [8.204, 9.096, 18.715], [5.436, 10.123, 20.615], [9.108, 4.886, 20.55], [3.685, 8.702, 16.534], [7.174, 8.798, 21.027], [3.501, 6.118, 20.758], [9.226, 6.303, 14.951], [0.199, 4.739, 24.65], [8.95, 7.504, 22.884], [6.859, 3.656, 17.226], [7.202, 7.183, 24.704], [8.843, 3.65, 15.426], [7.2, 3.373, 23.176], [1.949, 7.502, 22.891], [4.107, 7.125, 14.156], [3.698, 8.621, 23.181], [8.777, 10.098, 20.382], [7.199, 9.991, 24.652], [0.198, 9.988, 24.648], [2.397, 6.659, 17.929], [1.949, 2.252, 22.889], [2.306, 8.97, 19.019], [3.683, 3.578, 21.062], [3.697, 7.182, 24.709], [5.484, 4.831, 20.553], [8.95, 2.255, 22.889], [1.752, 1.288, 19.328], [7.373, 6.072, 20.508], [2.064, 10.159, 20.578], [3.698, 3.372, 23.179], [3.613, 2.417, 19.314], [3.004, 3.452, 14.55], [1.759, 4.987, 20.665], [1.948, 6.032, 24.282], [5.448, 4.787, 22.695], [3.698, 1.932, 24.705], [3.7, 9.99, 24.654], [3.72, 7.47, 19.348], [7.198, 1.933, 24.702], [8.946, 10.032, 22.694], [3.845, 0.881, 20.683], [2.368, 4.718, 17.075], [8.95, 4.782, 22.693], [0.199, 1.93, 24.708], [0.022, 9.784, 17.784], [1.715, 8.665, 17.077], [5.923, 8.895, 13.75], [8.949, 6.035, 24.276], [7.307, 3.573, 20.981], [0.2, 8.618, 23.176], [1.951, 4.781, 22.698], [4.416, 0.723, 18.153], [6.204, 0.252, 13.163], [5.603, 2.09, 15.086], [3.554, 3.452, 12.752], [5.332, 6.162, 19.004], [1.022, 2.969, 17.078], [0.164, 9.462, 20.917], [8.921, 3.875, 18.8], [2.014, 0.203, 16.574], [6.801, 9.534, 11.506], [5.344, 3.9, 15.778], [0.907, 7.847, 15.495], [9.526, 1.159, 16.258], [8.619, 4.973, 16.574], [2.366, 4.088, 18.972], [5.272, 7.525, 15.431], [6.362, 7.718, 16.937], [5.348, 8.738, 19.154], [3.664, 8.823, 21.088], [7.733, 0.338, 14.244], [3.813, 3.028, 17.071], [0.684, 5.343, 16.177], [8.677, 8.784, 15.68], [9.74, 2.248, 11.874], [0.223, 3.645, 21.109], [4.118, 0.476, 16.266], [0.381, 1.258, 17.679], [9.251, 1.238, 19.292], [7.991, 10.128, 16.593], [5.138, 4.216, 13.44], [7.118, 1.883, 12.068], [8.361, 6.35, 17.859]]}, "run_times": ["melt and quench of 2 cells with the learned potential PET-MAD, 64 runs (176 atoms): 2,322 to 5,152 s each on 4 vCPUs (AMD EPYC, Intel Xeon).", "r²SCAN relaxation, 127 runs (176 atoms): 468 to 9,899 s each on 16 vCPUs (AMD EPYC, Intel Xeon).", "HSE06 single point, 4 runs (176 atoms): 691 to 1,403 s each on 16 vCPUs (AMD EPYC, Intel Xeon)."]}